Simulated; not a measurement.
{"formula": "ScB2", "space_group": "P6/mmm", "property": "the elastic constants, and the bulk, shear and Young's moduli", "method": {"name": "small strains, starting from the crystal as relaxed in PBE", "program": "our DFT code", "run_in": "PBE", "as_run": ["Our DFT code strained the relaxed crystal, in PBE."], "in_general": "The cell is strained slightly along each independent direction, its atoms are relaxed, and the elastic constants are read from the stresses, in the ground state's own method and magnetic order. The moduli are Hill's means for a dense polycrystal at 0 K. They say how a perfect crystal gives at first, and nothing of when it yields or breaks. Our DFT code, VASP or ABINIT gives the forces and stresses, and our own scripts fit the constants to them. Outside our DFT code they also relax the atoms, and they correct VASP's stress for its cutoff."}, "notes": ["Our DFT code strained the relaxed crystal, in PBE."], "structure": {"cell": {"a": 3.142, "c": 3.525}, "sites": [["Sc", "1a", 0, 0, 0], ["B", "2d", "1/3", "2/3", 0.5]], "relaxed_in": "PBE", "starting_structure": "a measured one from the Crystallography Open Database"}, "values": {"bulk_modulus_in_GPa": 192, "shear_modulus_in_GPa": 195, "Young's_modulus_in_GPa": 437}, "notes_on_the_results": {"notes": ["Elastic constants in GPa (atoms relaxed under strains of about 2%, x along a and y in the plane of a and b): C₁₁ = 497, C₁₂ = 49.2, C₁₃ = 67.4, C₃₃ = 373, C₄₄ = 183.", "A polycrystal, by Hill's mean: bulk modulus 192 GPa, shear modulus 195 GPa, Young's modulus 437 GPa, Poisson's ratio 0.12."]}, "run_times": {"this_calculation": ["Our DFT code, PBE relaxation in a fixed cell for the elastic constants, 2 runs (3 atoms, 11,109 k-points, 1 step): 2 to 3 s each on 4 vCPUs (AMD EPYC).", "Our DFT code, PBE relaxation in a fixed cell for the elastic constants, 2 runs (3 atoms, 11,109 k-points): 5 s (2 steps) and 14 s (3 steps) on 16 vCPUs (AMD EPYC).", "Together these used 5.4 vCPU-minutes."]}}